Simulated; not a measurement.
{"formula": "C11H11BrN2O2", "space_group": "P2_1", "property": "refractive index and optical absorption", "method": {"name": "r²SCAN+rVV10 by independent particles, moved to HSE06's gap, without excitons, local fields, phonons or spin–orbit coupling", "program": "dft", "known_error": "In our tests on three crystals of molecules or rare-gas atoms the refractive index was 6 to 9% too high, partly because their relaxed cells are denser than the measured ones."}, "notes": ["Local fields, which are strong in a molecule or a molecular ion, would lower the index most along its bonds, and can halve the birefringence, though they hardly changed a carbonate's.", "The onsets rest on HSE06's gap, which is too narrow in such crystals, and leave out excitons, which lower a real edge and so take back much of that error, or reverse it. In our two tests, that gap lay 0.3 and 0.4 eV above the measured edge of absorption.", "The remaining notes are on the crystal's structure and ground state.", "In a crystal of molecules, the gap in r²SCAN+rVV10 was typically 35 to 45% narrower than by G₀W₀ in our tests."], "caution": "The crystal's structure or ground state is in some doubt; see the notes after the results.", "values": {"refractive_index_at_long_wavelengths": 1.73, "electronic_permittivity": 2.98, "refractive_index_at_589_nm": 1.76, "refractive_index_at_589_nm_by_polarisation": {"at 41° from c": 1.67, "at 47° from a": 1.8, "along b": 1.81}, "birefringence_at_long_wavelengths": 0.129, "birefringence_at_589_nm": 0.146, "abbe_number": 30, "onset_of_direct_absorption_at_1_per_μm_eV": 5.08, "onset_above_band_gap_eV": 0.07, "onset_of_direct_absorption_at_10_per_μm_eV": 5.15, "direct_absorption_at_589_nm_per_μm": 0, "efficiency_of_an_ideal_solar_cell_0.5_μm_thick_by_direct_absorption_percent": 0.0}, "structure": {"cell": {"a": 4.878, "b": 11.568, "c": 9.77, "beta": 95.79}, "sites": [["C", "2a", 0.0044, 0.0122, 0.1786], ["C", "2a", 0.102, 0.2007, 0.098], ["C", "2a", 0.1665, 0.1112, 0.1902], ["C", "2a", 0.118, 0.691, 1.0035], ["C", "2a", 0.2137, 0.5, 0.9228], ["C", "2a", 0.2387, 0.5312, 0.3491], ["C", "2a", 0.3092, 0.4068, 0.4038], ["C", "2a", 0.275, 0.5906, 0.0155], ["C", "2a", 0.3563, 0.6219, 0.4511], ["C", "2a", 0.5042, 0.403, 0.2919], ["C", "2a", 0.4958, 0.0769, 0.8699], ["H", "2a", -0.0281, 0.6523, 0.5104], ["H", "2a", 0.0224, 0.5463, 0.313], ["H", "2a", 0.138, 0.3466, 0.3866], ["H", "2a", 0.2249, 0.2787, 0.1061], ["H", "2a", 0.1676, 0.7619, 0.074], ["H", "2a", 0.3381, 0.4221, 0.9289], ["H", "2a", 0.2444, 0.724, 0.6071], ["H", "2a", 0.3358, 0.1188, 0.2703], ["H", "2a", 0.3191, 0.0326, 0.9066], ["H", "2a", 0.4056, 0.4004, 0.5089], ["H", "2a", 0.4265, 0.1612, 0.829], ["O", "2a", 0.394, 0.1425, 0.5363], ["O", "2a", 0.3247, 0.8355, 0.7445], ["N", "2a", 0.1767, 0.6702, 0.5276], ["N", "2a", 0.4182, 0.5072, 0.2411], ["Br", "2a", 0.0798, 0.8904, 0.3085]], "relaxed_in": "r²SCAN+rVV10", "starting_structure": "a measured one from the Crystallography Open Database"}, "ground_state": {"method": "r²SCAN+rVV10", "program": "dft", "energy_above_hull_meV_per_atom": 245, "magnetic_order": "none"}, "notes_on_the_results": {"notes": ["Every transition is moved up by 0.82 eV, which makes the least direct gap 5.04 eV, as in HSE06. The band gap in HSE06 is 5.01 eV, and without phonons nothing is absorbed between the two.", "The transition across r²SCAN+rVV10's least direct gap, at Γ, is forbidden or nearly so: its Kane energy 2|p|²/m is under 0.01 eV. The first transition at that point whose mean Kane energy is 1 eV or more lies 0.64 eV higher.", "Some polarisation reaches 1 per μm at 5.06 eV, and at 5.32 eV all of them do, a spread of 0.26 eV. The first polarisation lies at 41° from a and the last at 38° from c, 87° apart.", "Up to 12 eV, the mean ε₂, smoothed by 0.1 eV, has peaks of 4.6 at 5.7 eV, 2.5 at 6.9 eV, 2.3 at 9.1 eV and 2.6 at 10.8 eV.", "The remaining notes are on the crystal's structure and ground state.", "The crystal's relaxation moved far from the starting structure.", "Its volume ends 5% smaller and its cell's b ends 9% shorter than in the measured structure from which it began. The calculation leaves out thermal and zero-point expansion."]}, "run_times": {"this_property": ["HSE06 single point with band energies (54 atoms, 12 k-points, bands at 7 k-points): 38 s on 16 vCPUs (AMD EPYC).", "r²SCAN+rVV10 single point with independent-particle optics (54 atoms, 36 k-points, 18-point k-mesh for the optics, 216 bands, k·p interpolation between the k-points): 50 s on 16 vCPUs (AMD EPYC).", "r²SCAN+rVV10 single point with independent-particle optics (54 atoms, 36 k-points, 1 k-point for the optics, 82 empty bands): 35 s on 16 vCPUs (AMD EPYC).", "Together these used 33 vCPU-minutes."]}}